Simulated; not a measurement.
{"formula": "AgZn2InTe4", "space_group": "I-42m", "property": "spin–orbit splittings at the band edges", "method": {"name": "r²SCAN with spin–orbit coupling", "program": "dft", "known_error": "In our tests on 11 semiconductors with no atom heavier than tellurium, r²SCAN's split-off energies were typically 5% under the measured ones (in Carrier and Wei, arXiv:cond-mat/0403409), while its gaps are usually too narrow, and its spin splittings have had only one test against measurement (Sakano et al., arXiv:1205.3005)."}, "notes": ["The bands, and so the gap, were made self-consistent with spin–orbit coupling, with no atom moved.", "The remaining notes are on the crystal's structure and ground state.", "r²SCAN+rVV10 puts Cu's and Ag's filled d levels too high, so such a compound's gap is typically 0.6 to 1.1 eV too narrow, and can close.", "With spin–orbit coupling a gap in r²SCAN+rVV10 is usually too narrow, so it needn't be nearer the real one than the gap without."], "structure": {"cell": {"a": 6.259, "c": 12.528}, "sites": [["Ag", "2a", 0, 0, 0], ["Zn", "4d", 0, 0.5, 0.25], ["In", "2b", 0, 0, 0.5], ["Te", "8i", 0.2472, 0.2472, 0.1335]], "relaxed_in": "r²SCAN+rVV10", "starting_structure": "a calculated one from the Materials Project"}, "values": {"r²SCAN_gap_without_the_coupling_eV": 1.11, "r²SCAN_gap_with_the_coupling_eV": 0.87, "valence_top_at": "Γ", "conduction_bottom_at": "Γ", "valence_split_off_energy_eV": 0.72, "valence_spin_splitting_meV": 0, "valence_spin_splitting_coefficient_α_eV_Å": "under 0.05", "conduction_spin_splitting_meV": 0, "conduction_spin_splitting_coefficient_α_eV_Å": "under 0.05"}, "ground_state": {"method": "r²SCAN+rVV10", "program": "dft", "energy_above_hull_meV_per_atom": 10, "magnetic_order": "none"}, "notes_on_the_results": {"notes": ["Without the coupling, the valence edge at Γ has three levels within 109 meV. With it, the second pair of levels there lies 69 meV lower than the first, and the third 761 meV lower. That fits one threefold level which the crystal field has split, with a split-off energy of 721 meV, though the levels' orbitals weren't examined.", "Without the coupling, the conduction edge isn't a threefold level that lies clear of the other bands, so it gets no split-off energy.", "Spins at the valence edge: the band's two branches lie within 1 meV of each other. Near Γ they have no splitting that is linear in k, or one with a coefficient under 0.05 eV Å.", "Spins at the conduction edge: the band's two branches lie within 1 meV of each other. Near Γ they have no splitting that is linear in k, or one with a coefficient under 0.05 eV Å."]}, "run_times": {"this_property": ["r²SCAN single point, 2 runs (8 atoms): 5 s (36 k-points) and 14 s (147 k-points) on 4 vCPUs.", "r²SCAN single point with band energies, 2 runs (8 atoms, 36 k-points): 15 s (bands at 39 k-points) and 16 s (bands at 10 k-points) on 4 vCPUs.", "r²SCAN+SOC single point with band energies (8 atoms, 36 k-points, with a search for the band edges): 2.0 min on 16 vCPUs (AMD EPYC).", "Together these used 36 vCPU-minutes."]}}